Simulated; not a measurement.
{"material": "amorphous Si₅₆N₄₄ at 2.384 g/cm³", "family": "covalent amorphous films", "design": {"base": "Si", "second": "N", "second_percent": 44, "third": null, "third_percent": 0, "fourth": null, "fourth_percent": 0, "packing": 85}, "nominal_atomic_percent": {"N": 44.0, "Si": 56.0}, "method": "One cell of this glass, which learned potentials quenched from the melt and DFT then relaxed. One cell's values scatter about the glass's. Springs hindered gas molecules from forming while it was hot, and where there is Si they also hinder any O from bonding to C or H. The density is an input. So fast a quench leaves far more dangling bonds than a real film has, and the composition may really crystallise or unmix. VASP then calculated the cells in r²SCAN+rVV10 at one k-point, without spin. A cell counts as relaxed if no force is over 0.15 eV/Å. A learned potential proposes how the ions follow a strain or a field, and directions in which it slides are pinned. That can leave one cell's modulus a fifth too high. The moduli are Voigt's averages, an upper bound. Neighbours are counted within 0.4 Å of the sum of their covalent radii but not across four-membered rings, and their means are over the atoms other than hydrogen. The mean bond length averages each kind of bond's median, and leaves out bonds to hydrogen. The formation energy is from the elements' crystals and molecules, whose runs had their own cutoff and k-meshes, with no correction. The electrons' responses are plain r²SCAN's. The spectrum is of independent electrons on a finer mesh, with the empty bands raised by HSE06's shift. The index is at 633 nm, from ε∞ in a finite field, with that spectrum's dispersion. A defect's absorption can pull a cell's index below √ε∞.", "check_against_measurements": {"summary": "Against measurements on deposited films, at their measured densities, this method's mean error, and its root-mean-square error in a change, were: Young's modulus 15% high and 31% (9 cases, and 4 with no value); index 31% high and 76% (10 cases, and 7 with no value); dielectric constant κ 4% low and 23% (13 cases, and 1 with no value). Over amorphous materials of all sorts, they were 1% high and 2% for 50 bond lengths, and 1% high and 13% for 53 coordination numbers. The index did no better than predicting no change. No formation energy or thermal conductivity was compared.", "properties": {"Young's modulus": {"bar": "missed, with an error in a change of 31%, against a bar of 22% and 143% for predicting no change", "least_change_taken_as_resolved": "37%"}, "dielectric constant κ": {"bar": "missed, with an error in a change of 23%, against a bar of 15% and 40% for predicting no change", "least_change_taken_as_resolved": "27%"}, "mean bond length": {"bar": "missed, with an error in a change of 2.7% among films, against a bar of 2% and 22% for predicting no change", "least_change_taken_as_resolved": "4%"}, "mean coordination number": {"bar": "missed, with an error in a change of 13% (15% among films), against a bar of 10% and 69% for predicting no change", "least_change_taken_as_resolved": "17%"}}, "failed": {"refractive index": "an error in a change of 76%, against a bar of 3.5% and 18% for predicting no change"}}, "atoms_in_the_cell": {"N": 44, "Si": 56}, "density_g_per_cm3": 2.384, "youngs_modulus_gpa": 147.948, "mean_coordination": 3.56, "mean_bond_length_angstrom": 1.927, "formation_energy_ev_per_atom": -0.651, "pressure_gpa": -4.471, "bulk_modulus_gpa": 94.196, "shear_modulus_gpa": 59.742, "failures": [], "structure_from_the_learned_potential": {"cubic_cell_side_angstrom": 11.51, "positions_angstrom": {"N": [[1.649, 0.253, 6.295], [4.984, 1.866, 9.542], [4.916, 3.864, 4.393], [2.281, 3.358, 5.371], [1.233, 6.844, 0.306], [7.177, 6.7, 10.726], [6.184, 4.461, 9.151], [0.279, 1.521, 3.957], [0.033, 4.519, 4.365], [9.215, 0.349, 3.659], [8.889, 8.54, 9.24], [4.503, 6.597, 10.632], [4.752, 3.146, 7.158], [8.368, 5.945, 8.187], [0.814, 2.97, 1.979], [9.335, 5.719, 5.422], [10.034, 6.197, 2.65], [10.66, 10.997, 1.29], [7.411, 4.906, 3.555], [8.559, 2.976, 7.885], [6.055, 7.48, 8.35], [0.044, 7.422, 4.622], [11.371, 3.428, 6.985], [1.436, 5.924, 6.534], [4.406, 5.866, 6.621], [1.347, 8.838, 6.813], [8.853, 2.988, 5.137], [7.023, 2.228, 3.074], [9.851, 9.023, 2.974], [9.694, 2.989, 2.678], [10.75, 10.257, 7.65], [7.947, 7.09, 1.806], [2.938, 1.794, 3.527], [10.181, 8.119, 0.247], [6.87, 4.63, 6.316], [1.346, 9.34, 0.131], [11.352, 10.317, 4.851], [10.518, 7.52, 7.138], [8.126, 2.565, 0.404], [10.146, 0.992, 6.258], [1.153, 9.096, 2.592], [1.766, 0.287, 1.409], [3.131, 7.575, 8.402], [0.314, 8.246, 9.355]], "Si": [[8.431, 5.491, 2.243], [9.292, 3.659, 1.095], [10.664, 5.995, 4.189], [9.323, 10.591, 2.371], [1.687, 5.178, 11.478], [6.174, 0.036, 0.066], [0.563, 7.395, 6.257], [9.34, 6.411, 6.916], [1.845, 8.735, 8.531], [10.438, 8.684, 8.411], [2.668, 10.778, 9.5], [4.728, 3.438, 8.855], [4.326, 1.484, 6.755], [7.627, 7.27, 9.154], [2.925, 6.018, 7.555], [3.284, 4.886, 1.73], [0.236, 1.797, 10.411], [0.279, 8.081, 11.068], [6.793, 1.952, 1.365], [9.181, 9.302, 10.849], [0.089, 3.522, 0.459], [8.018, 1.415, 8.6], [7.471, 4.412, 7.957], [5.704, 0.59, 8.461], [11.398, 8.935, 3.77], [4.619, 7.788, 9.32], [10.231, 11.472, 11.122], [1.512, 1.512, 2.6], [8.639, 2.033, 3.653], [6.74, 7.62, 0.727], [0.926, 4.31, 5.864], [6.153, 3.764, 3.162], [9.571, 7.702, 1.868], [2.227, 0.81, 11.256], [9.699, 0.062, 7.591], [4.496, 1.704, 11.216], [2.06, 8.131, 1.243], [10.667, 0.391, 4.644], [5.191, 3.855, 0.855], [7.46, 9.861, 0.9], [4.34, 7.009, 0.903], [11.269, 3.123, 3.332], [8.24, 1.16, 10.892], [0.622, 10.356, 6.391], [0.944, 2.795, 8.381], [2.31, 0.924, 7.826], [2.541, 4.418, 9.277], [0.79, 10.367, 1.393], [5.762, 7.107, 6.61], [5.904, 5.475, 10.579], [5.145, 4.386, 6.058], [3.269, 3.517, 3.865], [9.779, 2.685, 6.578], [8.077, 4.558, 5.082], [4.938, 10.203, 9.743], [2.516, 1.52, 5.269]]}}, "structure_relaxed_by_dft": {"cubic_cell_side_angstrom": 11.51, "positions_angstrom": {"N": [[1.645, 0.238, 6.277], [4.883, 1.865, 9.523], [4.91, 3.893, 4.382], [2.274, 3.369, 5.369], [1.267, 6.859, 0.287], [7.153, 6.683, 10.725], [6.152, 4.44, 9.148], [0.292, 1.521, 3.967], [0.028, 4.528, 4.387], [9.224, 0.368, 3.669], [8.912, 8.5, 9.229], [4.496, 6.59, 10.636], [4.732, 3.139, 7.138], [8.387, 5.892, 8.212], [0.818, 2.989, 1.981], [9.333, 5.741, 5.419], [10.021, 6.203, 2.656], [10.626, 10.996, 1.26], [7.422, 4.929, 3.556], [8.514, 2.934, 7.879], [6.071, 7.418, 8.35], [0.046, 7.426, 4.612], [11.373, 3.459, 7.017], [1.456, 5.932, 6.52], [4.421, 5.86, 6.637], [1.371, 8.835, 6.79], [8.868, 3.009, 5.161], [7.038, 2.249, 3.118], [9.848, 9.03, 2.963], [9.707, 2.989, 2.698], [10.8, 10.246, 7.635], [7.953, 7.094, 1.763], [2.935, 1.806, 3.527], [10.192, 8.107, 0.229], [6.867, 4.66, 6.325], [1.335, 9.354, 0.107], [11.365, 10.317, 4.83], [10.544, 7.492, 7.14], [8.154, 2.549, 0.428], [10.191, 0.999, 6.278], [1.13, 9.084, 2.549], [1.722, 0.305, 1.402], [3.139, 7.582, 8.394], [0.329, 8.232, 9.337]], "Si": [[8.432, 5.507, 2.235], [9.312, 3.645, 1.119], [10.662, 6.002, 4.194], [9.308, 10.614, 2.376], [1.702, 5.181, 11.466], [6.147, 0.064, 0.096], [0.58, 7.403, 6.245], [9.37, 6.376, 6.944], [1.852, 8.756, 8.516], [10.46, 8.697, 8.378], [2.651, 10.792, 9.52], [4.701, 3.432, 8.838], [4.27, 1.48, 6.736], [7.647, 7.228, 9.155], [2.928, 6.022, 7.555], [3.308, 4.855, 1.707], [0.13, 1.773, 10.362], [0.285, 8.075, 11.04], [6.882, 1.859, 1.429], [9.197, 9.281, 10.819], [0.099, 3.518, 0.448], [7.975, 1.287, 8.512], [7.467, 4.358, 7.978], [5.633, 0.583, 8.449], [11.396, 8.944, 3.763], [4.63, 7.816, 9.314], [10.189, 11.5, 11.096], [1.507, 1.525, 2.599], [8.649, 2.049, 3.696], [6.737, 7.66, 0.707], [0.929, 4.321, 5.879], [6.169, 3.775, 3.17], [9.578, 7.711, 1.857], [2.149, 0.862, 11.252], [10.077, 0.296, 7.902], [4.449, 1.655, 11.197], [2.059, 8.169, 1.222], [10.658, 0.396, 4.698], [5.24, 3.814, 0.863], [7.47, 9.906, 0.87], [4.318, 7.019, 0.889], [11.279, 3.131, 3.348], [8.177, 1.173, 10.824], [0.602, 10.342, 6.388], [0.894, 2.777, 8.395], [2.277, 0.919, 7.821], [2.547, 4.42, 9.274], [0.758, 10.381, 1.368], [5.809, 7.052, 6.625], [5.89, 5.454, 10.58], [5.145, 4.377, 6.055], [3.256, 3.526, 3.866], [9.789, 2.658, 6.606], [8.086, 4.569, 5.091], [4.92, 10.174, 9.779], [2.465, 1.526, 5.262]]}}, "run_times": ["melt and quenches on learned NEPs in LAMMPS, and an anneal on PET-MAD-S 1.6, 6 runs (100 atoms): 4,711 to 5,543 s each on 4 vCPUs (AMD EPYC).", "r²SCAN+rVV10 relaxation in VASP, 6 runs (100 atoms): 404 to 838 s each on 16 vCPUs (AMD EPYC, Intel Xeon).", "r²SCAN response to a field in VASP, 3 runs (100 atoms): 850 to 1,832 s each on 16 vCPUs (AMD EPYC, Intel Xeon).", "r²SCAN response to a field in VASP (again, by damped steps, as the Born charges had missed their sum rule), 3 runs (100 atoms): 3,353 to 4,739 s each on 16 vCPUs (AMD EPYC).", "r²SCAN+rVV10 force constants in VASP, 3 runs (100 atoms): 445 to 784 s each on 16 vCPUs (AMD EPYC, Intel Xeon).", "r²SCAN+rVV10 elastic constants in VASP, 6 runs (100 atoms): 790 to 1,394 s each on 16 vCPUs (AMD EPYC, Intel Xeon).", "HSE06 levels in VASP, 4 runs (100 atoms): 124 to 180 s each on 16 vCPUs (AMD EPYC).", "r²SCAN optical spectrum in VASP, 4 runs (100 atoms): 305 to 549 s each on 16 vCPUs (AMD EPYC, Intel Xeon).", "r²SCAN response to a field in VASP, with no result: 5,510 s on 16 vCPUs (AMD EPYC)."]}